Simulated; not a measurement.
{"material": "amorphous In₂O₃", "defect": "interstitial C", "method": "These results are calculated by density functional theory, in the hybrid HSE06 unless a key names another functional. The film is modelled by 6 periodic cells, with no surface, which were chosen from 8 for a low energy and a wide gap. First the learned potential PET-MAD-S 1.6 quenched them from the melt at about 60 K/ps, with springs to keep hot anions from pairing. r²SCAN then aged each by keeping whichever of over 100 local disturbances lowered it, and r²SCAN+rVV10 relaxed it to zero stress. Plain r²SCAN then relaxed its atoms once more. Each site is a random hollow of a cell. The film only relaxes about the defect, and isn't melted or annealed with it, so an impurity that was there during growth may be bonded otherwise. The search can move the defect by a bond or more, and to another place at each charge. Our plane-wave PAW DFT code relaxed each charge at fixed volume and spin, first in r²SCAN (500 eV) from distorted starts and from the neighbouring charges' structures, and then in HSE06 (450 eV) from the best of those, at the k-point (¼, ¼, ¼), with Γ too for the band edges. Spin–orbit coupling and zero-point motion are left out. Charged cells have Kumagai and Oba's correction, and vertical levels that of Gake et al., both in our own code, with the film's dielectric constants from perturbation theory in r²SCAN, at Γ in one to three of its cells.", "known_error": "In our tests, mostly on vacancies, H and main-group guests in oxides and nitrides, a site's thermodynamic level in HSE06 moved by 0.05 eV in VASP at the same structures (root mean square), by 0.2 in a cell four times as large, and by 0.2 with 60% more starts, which moved a mean of six sites by 0.1. Most hardly moved, and a few by 1 eV or more. Those starts moved HSE06's vertical levels by 0.4 eV, and formation energies in both HSE06 and r²SCAN by 0.2, apart from two sites in Si₃N₄. Where we compared them, HSE06's gaps of such cells lay from about 1.5 eV under measured ones (SiO₂ and AlN) to about 1 over (Nb₂O₅), so whether a level near an edge is in a real film's gap isn't settled.", "check_against_measurements": "In HSE06, eleven vertical levels in amorphous oxides were 0.9 eV from measured absorption, photoemission and detrapping energies (root mean square), which misses our bar of 0.6, though an absorption also has the attraction that these leave out. The error in a change was 1.2 eV, against 2.1 for predicting none. HSE06's thermodynamic levels in two silicate glasses failed against redox potentials in melts: under 80% of pairs were in order, and changes were worse than predicting none. A melt compensates each charge and these cells don't, and the errors follow the defect's charge, by about 1 eV for each unit.", "definitions": "A level is the Fermi level at which two relaxed charges are equal in energy, whatever barrier lies between them. A vertical level keeps the atoms of its first charge, and has no attraction between electron and hole. Each method's edges are its own highest filled and lowest empty levels of the same cell with nothing added. They can be tail states, and they and the film's own traps can lie on the miscoordinated atoms that a fast quench leaves. U is the level at which a charge gains an electron less that at which it loses one. It is given only at sites where every carrier is on or beside the defect, and the spin on the C changes in both steps with no bond between anions made or broken, so its mean needn't be the difference of the mean levels. A carrier counts as spread if under about half of it lies in a sphere of 15 atoms' volume. So small a cell can't hold a shallow, hydrogen-like state. A state with no unpaired electron is spin-restricted. Each method has its own state of each charge, which is the lowest that it found, except that one with a spread carrier has to be 0.7 eV lower to count, and one with a carrier trapped elsewhere 0.5 eV. Charges that weren't tried can be lower, as the film itself can trap further carriers. A bond is any contact within 0.45 Å of the covalent radii's sum that no third atom bridges at over 80°. Formation energies have the Fermi level at the method's own valence edge, and exchange atoms with graphite. They leave out what the glass itself gained, where undoing the defect shows a gain. If the C held all the change, its formal valence would be the charge. An atom's spin or share is that in its Voronoi cell.", "charges_tried": ["+4", "+3", "+2", "+1", "0", "−1", "−2", "−3", "−4"], "site": "3 of 6", "caution": "Some of these results are doubtful; see the notes after them.", "place_angstrom": [7.55, 1.68, 4.12], "the_host_cells_atoms_by_number_of_bonds_in_r2scan": {"In": {"5": 12, "6": 27, "7": 3}, "O": {"3": 9, "4": 54}}, "structure_before_relaxing_made_from_the_r2scan_host": {"lattice_angstrom": [[11.157, -0.24, 0.018], [-0.244, 11.034, -0.193], [0.017, -0.194, 11.084]], "positions_angstrom": {"In1": [0.47, 8.95, 3.51], "In2": [3.55, 8.64, 10.26], "In3": [1.09, 5.48, 7.4], "In4": [9.21, 4.5, 9.95], "In5": [7.95, 6.46, 6.85], "In6": [1.01, 10.67, 9.83], "In7": [0.74, 6.39, 1.38], "In8": [0.86, 4.03, 4.41], "In9": [8.56, 1.21, 9.35], "In10": [11.67, 1.39, 7.48], "In11": [6.11, 6.5, 10.21], "In12": [6.25, 3.25, 8.93], "In13": [3.61, 3.58, 2.26], "In14": [5.99, 6.28, 3.59], "In15": [4.14, 3.35, 5.49], "In16": [9.55, 10.64, 0.84], "In17": [5.46, 0.88, 3.47], "In18": [9.49, 3.65, 6.98], "In19": [9.84, 6.18, 4.03], "In20": [6.58, 3.97, 1.04], "In21": [2.51, 0.36, 5.22], "In22": [7.52, 0.49, 6.23], "In23": [6.46, 9.7, 0.56], "In24": [8.75, 7.3, 1.02], "In25": [5.17, 8.95, 5.55], "In26": [7.95, 8.87, 3.91], "In27": [1.12, 2.9, 10.88], "In28": [4.37, 0.89, 0.36], "In29": [7.74, 9.24, 8.67], "In30": [1.61, 0.7, 2.09], "In31": [5.0, 0.0, 8.32], "In32": [10.63, 7.41, 9.22], "In33": [3.22, 5.49, 10.63], "In34": [4.6, 6.03, 7.37], "In35": [2.7, 6.57, 4.72], "In36": [7.37, 3.56, 4.64], "In37": [2.17, 9.01, 7.15], "In38": [3.51, 8.71, 2.14], "In39": [9.76, 3.06, 2.04], "In40": [10.11, 0.87, 4.12], "In41": [3.2, 2.87, 8.47], "In42": [10.21, 9.56, 6.38], "O43": [4.48, 7.74, 3.77], "O44": [10.48, 7.41, 2.28], "O45": [2.34, 7.29, 11.41], "O46": [11.59, 2.15, 3.17], "O47": [0.45, 10.48, 7.79], "O48": [2.77, 2.06, 6.6], "O49": [2.87, 4.49, 3.97], "O50": [7.67, 5.64, 0.16], "O51": [9.03, -0.25, 7.83], "O52": [0.63, 6.06, 5.23], "O53": [3.76, 10.48, 6.22], "O54": [8.0, 10.67, 10.46], "O55": [8.98, 1.17, 2.35], "O56": [1.64, 1.67, 9.26], "O57": [5.71, 4.85, 5.12], "O58": [0.26, 1.12, 0.41], "O59": [8.79, 10.46, 4.99], "O60": [6.82, 1.4, 8.03], "O61": [1.27, 7.44, 8.21], "O62": [9.19, 7.98, 7.71], "O63": [7.86, 4.43, 8.14], "O64": [9.8, 8.12, 4.79], "O65": [3.57, 1.82, 3.9], "O66": [5.04, 8.04, 0.63], "O67": [2.92, 9.96, 8.8], "O68": [5.2, 10.19, 10.09], "O69": [8.83, 2.22, 5.49], "O70": [5.4, 2.26, 1.7], "O71": [1.91, 7.46, 2.98], "O72": [3.68, 7.68, 6.34], "O73": [5.12, 5.07, 2.12], "O74": [2.73, 2.16, 1.0], "O75": [2.94, 5.16, 6.44], "O76": [2.05, 4.72, 1.01], "O77": [7.92, 3.87, 2.69], "O78": [4.59, 1.72, 9.54], "O79": [6.85, 7.59, 5.31], "O80": [4.83, 3.87, 7.57], "O81": [2.47, 10.46, 0.33], "O82": [7.9, 6.83, 2.96], "O83": [4.1, 6.83, 9.28], "O84": [-0.35, 10.62, 2.59], "O85": [10.3, 5.34, 8.24], "O86": [6.23, 9.78, 7.26], "O87": [6.24, 10.34, 4.36], "O88": [10.07, 2.36, 8.57], "O89": [10.81, 4.73, 2.88], "O90": [7.68, 2.82, 10.48], "O91": [2.0, 4.4, 9.26], "O92": [10.4, 3.61, 0.18], "O93": [8.73, 5.08, 5.48], "O94": [10.6, 9.11, 10.46], "O95": [0.36, 3.59, 6.43], "O96": [6.38, 6.82, 8.09], "O97": [7.57, 8.02, 10.38], "O98": [6.04, 2.02, 5.14], "O99": [8.12, 9.28, 1.8], "O100": [5.14, -0.52, 1.96], "O101": [1.11, 9.32, 5.44], "O102": [5.18, 4.52, 10.42], "O103": [0.42, 0.77, 5.58], "O104": [10.32, 6.18, 10.9], "O105": [2.32, 10.29, 3.16], "C106": [7.55, 1.68, 4.12]}}, "gap_in_hse06_ev": 2.2, "gap_in_r2scan_ev": 1.2, "levels": [{"charges": "+4/+3", "above_valence_edge_in_hse06_ev": null, "below_conduction_edge_in_hse06_ev": null, "notes_on_hse06": ["Here there is no value, as a carrier is spread over the cell at charge +3."]}, {"charges": "+3/+2", "above_valence_edge_in_hse06_ev": null, "below_conduction_edge_in_hse06_ev": null, "notes_on_hse06": ["Here there is no value, as a carrier is spread over the cell at charge +3 and +2."]}, {"charges": "+2/+1", "above_valence_edge_in_hse06_ev": null, "below_conduction_edge_in_hse06_ev": null, "notes_on_hse06": ["Here there is no value, as a carrier is spread over the cell at charge +2 and +1."]}, {"charges": "+1/0", "above_valence_edge_in_hse06_ev": null, "below_conduction_edge_in_hse06_ev": null, "notes_on_hse06": ["Here there is no value, as a carrier is spread over the cell at charge +1 and 0."]}, {"charges": "0/−1", "above_valence_edge_in_hse06_ev": null, "below_conduction_edge_in_hse06_ev": null, "notes_on_hse06": ["Here there is no value, as a carrier is spread over the cell at charge 0 and −1."]}, {"charges": "−1/−2", "above_valence_edge_in_hse06_ev": null, "below_conduction_edge_in_hse06_ev": null, "notes_on_hse06": ["Here there is no value, as a carrier is spread over the cell at charge −1 and −2."]}, {"charges": "−2/−3", "above_valence_edge_in_hse06_ev": null, "below_conduction_edge_in_hse06_ev": null, "notes_on_hse06": ["Here there is no value, as a carrier is spread over the cell at charge −2 and −3."]}, {"charges": "−3/−4", "above_valence_edge_in_hse06_ev": null, "below_conduction_edge_in_hse06_ev": null, "notes_on_hse06": ["Here there is no value, as a carrier is spread over the cell at charge −3 and −4."]}], "gained_by_the_glass_itself_in_r2scan_ev": 0.31, "states_in_hse06": [{"charge": "+4", "unpaired_electrons": 0, "lowest_of_the_charges_tried_at_fermi_levels": "throughout the gap", "correction_included_in_hse06_ev": 1.48, "bonds_of_the_added_C": "O at 1.25, O at 1.29, O at 1.30 Å", "unpaired_electrons_tried_in_either_method": [0], "starts": {"HSE06": 1, "r²SCAN": 12}, "largest_force_ev_per_angstrom": 0.036, "relaxed_positions_of_atoms_that_moved_over_0.15_angstrom": {"In1": [0.46, 9.65, 3.91], "In2": [4.04, 8.14, 9.96], "In3": [1.22, 5.52, 8.49], "In4": [9.39, 4.33, 10.39], "In5": [7.47, 6.33, 6.66], "In6": [1.17, 10.38, 9.88], "In7": [0.93, 7.49, 0.69], "In8": [1.51, 3.74, 5.25], "In9": [8.72, 1.05, 9.4], "In10": [11.71, 0.93, 7.43], "In11": [6.69, 6.2, 9.87], "In12": [6.41, 3.23, 8.64], "In13": [3.51, 3.46, 2.61], "In14": [5.2, 6.86, 2.15], "In15": [5.26, 3.31, 5.34], "In16": [9.7, 10.47, 0.89], "In17": [6.02, 0.94, 3.09], "In18": [9.37, 3.66, 7.14], "In19": [10.56, 6.54, 4.71], "In20": [6.44, 3.78, 0.68], "In21": [3.3, 0.71, 5.27], "In22": [7.06, 0.63, 6.21], "In23": [6.67, 9.59, 0.3], "In24": [8.7, 7.01, 1.37], "In25": [4.94, 8.81, 5.36], "In26": [7.73, 9.01, 3.89], "In27": [0.86, 2.53, 10.39], "In28": [4.29, 1.09, 0.26], "In29": [7.09, 8.96, 8.27], "In30": [1.5, 1.12, 2.02], "In31": [4.56, -0.25, 8.19], "In32": [9.99, 7.69, 9.32], "In33": [3.36, 4.86, 10.92], "In34": [4.17, 5.88, 7.43], "In35": [2.62, 6.59, 4.58], "In36": [7.93, 5.12, 3.86], "In37": [1.76, 8.73, 7.15], "In38": [3.14, 9.42, 2.06], "In39": [11.36, 4.33, 2.27], "In40": [10.14, 1.1, 4.5], "In41": [3.38, 2.56, 8.15], "In42": [9.63, 9.56, 6.46], "O43": [3.98, 7.89, 3.46], "O44": [9.74, 5.8, 2.83], "O45": [2.97, 7.8, 11.65], "O46": [12.52, 2.67, 3.22], "O47": [0.13, 10.08, 7.89], "O48": [4.84, 1.38, 6.7], "O49": [3.52, 4.57, 4.42], "O50": [7.74, 5.44, 0.33], "O51": [8.56, -0.45, 7.98], "O52": [1.05, 7.99, 5.31], "O53": [3.18, 10.03, 6.18], "O54": [8.14, 10.78, 10.77], "O55": [8.17, 1.36, 2.38], "O56": [2.01, 1.16, 9.03], "O57": [6.45, 5.01, 5.27], "O58": [0.28, 0.94, 0.26], "O59": [8.46, 10.79, 5.0], "O60": [7.84, 2.18, 7.52], "O61": [0.73, 7.49, 8.55], "O62": [8.88, 7.84, 7.49], "O63": [7.71, 4.94, 8.3], "O64": [9.71, 8.44, 4.55], "O65": [4.25, 1.98, 3.93], "O66": [5.64, 7.64, 0.28], "O67": [2.85, 9.48, 8.86], "O68": [5.5, 9.65, 9.6], "O69": [9.58, 2.79, 3.33], "O70": [5.37, 2.29, 1.55], "O71": [1.17, 8.36, 2.53], "O72": [3.63, 7.43, 6.24], "O73": [4.63, 4.97, 1.58], "O74": [2.71, 2.62, 0.8], "O75": [2.15, 5.16, 6.71], "O76": [1.66, 5.53, 1.02], "O77": [7.74, 3.55, 2.44], "O78": [4.86, 1.53, 9.42], "O79": [6.86, 7.92, 5.44], "O80": [4.81, 3.93, 7.37], "O81": [2.46, 10.85, 0.53], "O82": [7.15, 6.82, 2.84], "O83": [3.3, 6.29, 9.29], "O84": [-0.5, 11.2, 2.68], "O85": [10.41, 4.68, 8.62], "O86": [5.86, 9.99, 6.9], "O87": [5.91, 10.2, 4.05], "O88": [10.51, 1.9, 8.85], "O89": [12.04, 5.2, 4.13], "O90": [7.8, 2.77, 10.26], "O91": [2.19, 3.86, 9.42], "O92": [10.61, 3.47, 0.55], "O93": [9.16, 5.3, 5.67], "O94": [10.97, 8.84, 10.88], "O95": [-0.41, 2.79, 5.96], "O96": [5.89, 7.05, 8.11], "O97": [7.97, 7.94, 10.06], "O98": [6.84, 2.06, 4.71], "O99": [8.28, 9.07, 1.79], "O100": [5.3, -0.49, 1.56], "O101": [0.01, 11.07, 5.44], "O102": [5.37, 4.43, 10.11], "O103": [2.21, 2.12, 6.4], "O104": [10.23, 6.32, 11.03], "O105": [2.22, 10.85, 3.35], "C106": [8.49, 2.52, 2.7]}}, {"charge": "+3", "unpaired_electrons": 1, "carriers": "some spread over the cell", "bonds_of_the_added_C": "O at 1.25, O at 1.29, O at 1.30 Å", "atoms_with_most_spin": [{"atom": "In14", "spin": 0.02, "from_the_added_atom_angstrom": 5.5, "bonds": "O at 2.06, O at 2.06, O at 2.07, O at 2.09 Å"}], "unpaired_electrons_tried_in_either_method": [1], "starts": {"HSE06": 2, "r²SCAN": 28}, "largest_force_ev_per_angstrom": 0.017, "relaxed_positions_of_atoms_that_moved_over_0.15_angstrom": {"In1": [0.46, 9.64, 3.91], "In2": [4.05, 8.15, 9.96], "In3": [1.21, 5.52, 8.49], "In4": [9.39, 4.33, 10.39], "In5": [7.47, 6.33, 6.65], "In6": [1.18, 10.38, 9.88], "In7": [0.93, 7.49, 0.69], "In8": [1.51, 3.75, 5.26], "In9": [8.72, 1.05, 9.4], "In10": [11.71, 0.93, 7.44], "In11": [6.69, 6.2, 9.86], "In12": [6.41, 3.22, 8.64], "In13": [3.5, 3.47, 2.61], "In14": [5.21, 6.86, 2.15], "In15": [5.25, 3.32, 5.34], "In16": [9.7, 10.46, 0.89], "In17": [6.02, 0.95, 3.09], "In18": [9.36, 3.66, 7.14], "In19": [10.55, 6.54, 4.72], "In20": [6.44, 3.78, 0.68], "In21": [3.3, 0.72, 5.27], "In22": [7.05, 0.64, 6.2], "In23": [6.67, 9.6, 0.31], "In24": [8.71, 7.02, 1.37], "In25": [4.94, 8.82, 5.36], "In26": [7.73, 9.02, 3.89], "In27": [0.86, 2.53, 10.4], "In28": [4.29, 1.09, 0.26], "In29": [7.09, 8.96, 8.27], "In30": [1.51, 1.11, 2.03], "In31": [4.56, -0.24, 8.2], "In32": [9.99, 7.68, 9.32], "In33": [3.36, 4.88, 10.92], "In34": [4.16, 5.88, 7.43], "In35": [2.62, 6.6, 4.56], "In36": [7.92, 5.12, 3.86], "In37": [1.76, 8.73, 7.15], "In38": [3.15, 9.42, 2.06], "In39": [11.36, 4.33, 2.28], "In40": [10.14, 1.1, 4.51], "In41": [3.38, 2.57, 8.16], "In42": [9.63, 9.56, 6.46], "O43": [3.99, 7.9, 3.46], "O44": [9.74, 5.79, 2.83], "O45": [2.98, 7.8, 11.64], "O46": [12.51, 2.67, 3.22], "O47": [0.14, 10.08, 7.9], "O48": [4.85, 1.39, 6.69], "O49": [3.52, 4.58, 4.42], "O50": [7.74, 5.44, 0.34], "O51": [8.58, -0.45, 7.99], "O52": [1.05, 7.99, 5.31], "O53": [3.18, 10.04, 6.18], "O54": [8.14, 10.79, 10.78], "O55": [8.17, 1.36, 2.37], "O56": [2.01, 1.16, 9.03], "O57": [6.43, 5.03, 5.27], "O58": [0.28, 0.94, 0.26], "O59": [8.46, 10.8, 5.01], "O60": [7.84, 2.18, 7.52], "O61": [0.73, 7.49, 8.54], "O62": [8.88, 7.84, 7.49], "O63": [7.7, 4.94, 8.29], "O64": [9.71, 8.45, 4.54], "O65": [4.24, 1.98, 3.93], "O66": [5.65, 7.65, 0.27], "O67": [2.85, 9.48, 8.86], "O68": [5.5, 9.66, 9.6], "O69": [9.59, 2.79, 3.33], "O70": [5.37, 2.29, 1.55], "O71": [1.18, 8.35, 2.53], "O72": [3.62, 7.43, 6.24], "O73": [4.64, 4.97, 1.59], "O74": [2.71, 2.61, 0.8], "O75": [2.15, 5.15, 6.72], "O76": [1.67, 5.52, 1.04], "O77": [7.75, 3.55, 2.43], "O78": [4.86, 1.54, 9.41], "O79": [6.86, 7.93, 5.44], "O80": [4.81, 3.93, 7.37], "O81": [2.46, 10.84, 0.53], "O82": [7.16, 6.82, 2.85], "O83": [3.29, 6.3, 9.29], "O84": [-0.5, 11.2, 2.68], "O85": [10.41, 4.68, 8.61], "O86": [5.87, 10.0, 6.91], "O87": [5.91, 10.22, 4.06], "O88": [10.52, 1.91, 8.86], "O89": [12.04, 5.2, 4.14], "O90": [7.8, 2.77, 10.26], "O91": [2.19, 3.86, 9.43], "O92": [10.62, 3.46, 0.55], "O93": [9.16, 5.29, 5.67], "O94": [10.98, 8.83, 10.88], "O95": [-0.41, 2.79, 5.96], "O96": [5.89, 7.06, 8.11], "O97": [7.98, 7.94, 10.06], "O98": [6.85, 2.08, 4.71], "O99": [8.28, 9.08, 1.79], "O100": [5.31, -0.49, 1.56], "O101": [0.01, 11.07, 5.44], "O102": [5.37, 4.43, 10.11], "O103": [2.21, 2.12, 6.41], "O104": [10.23, 6.31, 11.03], "O105": [2.22, 10.85, 3.36], "C106": [8.5, 2.52, 2.69]}}, {"charge": "+2", "unpaired_electrons": 0, "carriers": "some spread over the cell", "bonds_of_the_added_C": "O at 1.25, O at 1.29, O at 1.30 Å", "unpaired_electrons_tried_in_either_method": [0, 2], "starts": {"HSE06": 2, "r²SCAN": 46}, "largest_force_ev_per_angstrom": 0.031, "relaxed_positions_of_atoms_that_moved_over_0.15_angstrom": {"In1": [0.46, 9.64, 3.91], "In2": [4.06, 8.15, 9.95], "In3": [1.21, 5.52, 8.5], "In4": [9.39, 4.33, 10.39], "In5": [7.46, 6.33, 6.65], "In6": [1.18, 10.37, 9.88], "In7": [0.94, 7.49, 0.7], "In8": [1.51, 3.75, 5.26], "In9": [8.72, 1.05, 9.39], "In10": [11.71, 0.92, 7.44], "In11": [6.69, 6.2, 9.86], "In12": [6.4, 3.22, 8.64], "In13": [3.5, 3.47, 2.6], "In14": [5.22, 6.87, 2.15], "In15": [5.25, 3.33, 5.33], "In16": [9.7, 10.46, 0.89], "In17": [6.02, 0.95, 3.09], "In18": [9.36, 3.65, 7.14], "In19": [10.55, 6.54, 4.73], "In20": [6.43, 3.79, 0.68], "In21": [3.3, 0.72, 5.27], "In22": [7.05, 0.64, 6.19], "In23": [6.68, 9.6, 0.31], "In24": [8.72, 7.02, 1.38], "In25": [4.94, 8.83, 5.36], "In26": [7.72, 9.02, 3.88], "In27": [0.87, 2.53, 10.41], "In28": [4.29, 1.08, 0.25], "In29": [7.1, 8.96, 8.27], "In30": [1.51, 1.11, 2.03], "In31": [4.56, -0.24, 8.2], "In32": [10.0, 7.68, 9.32], "In33": [3.37, 4.89, 10.92], "In34": [4.16, 5.88, 7.42], "In35": [2.62, 6.61, 4.54], "In36": [7.92, 5.12, 3.86], "In37": [1.77, 8.73, 7.15], "In38": [3.16, 9.42, 2.06], "In39": [11.36, 4.33, 2.28], "In40": [10.15, 1.1, 4.51], "In41": [3.37, 2.58, 8.16], "In42": [9.64, 9.56, 6.46], "O43": [4.0, 7.91, 3.47], "O44": [9.74, 5.79, 2.83], "O45": [2.98, 7.79, 11.64], "O46": [12.51, 2.67, 3.23], "O47": [0.14, 10.08, 7.9], "O48": [4.86, 1.39, 6.68], "O49": [3.51, 4.58, 4.42], "O50": [7.74, 5.45, 0.34], "O51": [8.59, -0.46, 7.99], "O52": [1.04, 8.0, 5.32], "O53": [3.18, 10.04, 6.19], "O54": [8.14, 10.8, 10.77], "O55": [8.18, 1.35, 2.38], "O56": [2.02, 1.16, 9.03], "O57": [6.42, 5.04, 5.26], "O58": [0.29, 0.94, 0.26], "O59": [8.47, 10.8, 5.01], "O60": [7.84, 2.17, 7.52], "O61": [0.74, 7.49, 8.54], "O62": [8.88, 7.83, 7.48], "O63": [7.69, 4.94, 8.29], "O64": [9.71, 8.45, 4.54], "O65": [4.24, 1.99, 3.92], "O66": [5.65, 7.65, 0.26], "O67": [2.86, 9.48, 8.86], "O68": [5.51, 9.67, 9.6], "O69": [9.6, 2.78, 3.32], "O70": [5.37, 2.29, 1.54], "O71": [1.2, 8.33, 2.54], "O72": [3.61, 7.44, 6.23], "O73": [4.65, 4.97, 1.59], "O74": [2.71, 2.6, 0.8], "O75": [2.15, 5.14, 6.73], "O76": [1.68, 5.52, 1.06], "O77": [7.76, 3.55, 2.42], "O78": [4.87, 1.55, 9.41], "O79": [6.86, 7.94, 5.44], "O80": [4.81, 3.93, 7.37], "O81": [2.46, 10.84, 0.53], "O82": [7.17, 6.83, 2.85], "O83": [3.29, 6.3, 9.29], "O84": [-0.5, 11.19, 2.68], "O85": [10.4, 4.69, 8.61], "O86": [5.87, 10.0, 6.91], "O87": [5.92, 10.24, 4.08], "O88": [10.52, 1.91, 8.86], "O89": [12.04, 5.2, 4.15], "O90": [7.81, 2.78, 10.26], "O91": [2.19, 3.87, 9.44], "O92": [10.62, 3.46, 0.55], "O93": [9.15, 5.28, 5.67], "O94": [10.98, 8.83, 10.88], "O95": [-0.41, 2.79, 5.96], "O96": [5.88, 7.07, 8.11], "O97": [7.98, 7.95, 10.05], "O98": [6.85, 2.1, 4.7], "O99": [8.28, 9.08, 1.79], "O100": [5.31, -0.48, 1.57], "O101": [0.02, 11.07, 5.44], "O102": [5.37, 4.44, 10.11], "O103": [2.21, 2.12, 6.41], "O104": [10.24, 6.31, 11.03], "O105": [2.22, 10.84, 3.36], "C106": [8.51, 2.52, 2.69]}}, {"charge": "+1", "unpaired_electrons": 1, "carriers": "some spread over the cell", "bonds_of_the_added_C": "O at 1.24, O at 1.30, O at 1.30 Å", "shortest_new_or_shortened_unbridged_contacts_between_the_films_cations": ["In3–In7 at 3.02 Å"], "atoms_with_most_spin": [{"atom": "In7", "spin": 0.07, "from_the_added_atom_angstrom": 6.3, "bonds": "O at 2.05, O at 2.20, O at 2.30, O at 2.34, In at 3.02 Å"}], "other_minima": [{"uncorrected_energy_over_this_in_hse06_ev": 0.08, "unpaired_electrons": 1}], "unpaired_electrons_tried_in_either_method": [1], "starts": {"HSE06": 5, "r²SCAN": 47}, "largest_force_ev_per_angstrom": 0.03, "relaxed_positions_of_atoms_that_moved_over_0.15_angstrom": {"In1": [0.33, 9.6, 3.86], "In2": [3.96, 8.4, 10.15], "In3": [1.2, 5.72, 8.99], "In4": [9.39, 4.32, 10.65], "In5": [7.33, 6.31, 6.71], "In6": [1.19, 10.4, 9.81], "In7": [0.92, 7.48, 0.47], "In8": [1.47, 3.79, 5.61], "In9": [8.66, 1.08, 9.49], "In10": [11.69, 0.98, 7.54], "In11": [6.67, 6.25, 9.93], "In12": [6.34, 3.24, 8.76], "In13": [3.25, 3.67, 2.76], "In14": [5.27, 6.94, 2.22], "In15": [5.22, 3.34, 5.4], "In16": [9.77, 10.37, 0.88], "In17": [5.99, 0.98, 3.12], "In18": [9.3, 3.69, 7.38], "In19": [10.62, 6.68, 5.71], "In20": [6.38, 3.84, 0.79], "In21": [3.28, 0.8, 5.24], "In22": [6.99, 0.67, 6.19], "In23": [6.7, 9.66, 0.38], "In24": [8.7, 7.02, 1.53], "In25": [4.88, 8.83, 5.4], "In26": [7.74, 9.03, 4.0], "In27": [0.88, 2.53, 10.65], "In28": [4.27, 1.03, 0.28], "In29": [7.02, 8.99, 8.31], "In30": [1.41, 1.16, 2.29], "In31": [4.5, -0.09, 8.16], "In32": [9.91, 7.56, 9.24], "In33": [3.45, 5.3, 11.17], "In34": [4.08, 5.93, 7.49], "In35": [2.51, 6.55, 4.27], "In36": [8.02, 5.17, 3.99], "In37": [1.84, 8.74, 6.98], "In38": [3.12, 9.38, 2.07], "In39": [11.26, 4.4, 2.72], "In40": [10.17, 1.18, 4.62], "In42": [9.64, 9.66, 6.55], "O43": [3.98, 7.95, 3.5], "O44": [9.71, 5.8, 2.92], "O45": [3.21, 7.39, 11.86], "O46": [12.31, 2.63, 3.58], "O47": [0.23, 10.14, 7.85], "O48": [4.91, 1.41, 6.59], "O49": [3.38, 4.57, 4.72], "O50": [7.67, 5.48, 0.46], "O51": [8.61, -0.48, 8.14], "O52": [1.18, 8.11, 5.06], "O53": [3.22, 10.08, 6.1], "O54": [8.17, 10.85, 10.91], "O55": [8.21, 1.42, 2.51], "O56": [1.99, 1.3, 9.17], "O57": [6.4, 5.05, 5.25], "O58": [0.44, 0.84, 0.42], "O59": [8.47, 10.85, 5.11], "O60": [7.79, 2.16, 7.65], "O61": [0.38, 7.29, 7.68], "O62": [8.85, 7.82, 7.43], "O63": [7.63, 4.95, 8.37], "O64": [9.71, 8.4, 4.75], "O65": [4.2, 2.09, 3.88], "O66": [5.73, 7.73, 0.34], "O67": [2.84, 9.47, 8.69], "O68": [5.47, 9.82, 9.7], "O69": [9.49, 2.89, 3.57], "O70": [5.56, 2.11, 1.4], "O71": [1.05, 8.63, 2.16], "O72": [3.48, 7.33, 6.16], "O73": [4.74, 4.96, 1.79], "O74": [2.7, 2.34, 1.13], "O75": [2.18, 4.71, 7.42], "O76": [2.04, 5.42, 2.22], "O77": [7.72, 3.6, 2.53], "O78": [4.75, 1.67, 9.41], "O79": [6.78, 7.96, 5.53], "O80": [4.83, 3.98, 7.45], "O81": [2.76, 10.4, 0.17], "O82": [7.17, 6.93, 3.01], "O83": [3.34, 6.53, 9.34], "O84": [-0.61, 11.21, 2.76], "O85": [10.37, 4.72, 8.86], "O86": [5.82, 10.04, 6.98], "O87": [5.95, 10.28, 4.17], "O88": [10.53, 1.89, 9.1], "O89": [11.82, 5.23, 4.73], "O90": [7.81, 2.83, 10.37], "O91": [2.26, 4.0, 10.03], "O92": [10.76, 3.61, 0.82], "O93": [9.08, 5.28, 5.89], "O94": [10.92, 8.83, 10.62], "O95": [-0.46, 2.78, 6.23], "O96": [5.86, 7.09, 8.13], "O97": [7.93, 8.01, 10.0], "O98": [6.82, 2.14, 4.71], "O99": [8.33, 9.1, 1.87], "O100": [5.29, -0.57, 1.72], "O101": [0.05, 11.12, 5.45], "O102": [5.33, 4.55, 10.22], "O103": [2.25, 2.07, 6.55], "O104": [10.05, 6.38, 11.09], "O105": [2.2, 10.84, 3.34], "C106": [8.45, 2.58, 2.85]}}, {"charge": "0", "unpaired_electrons": 0, "carriers": "some spread over the cell", "bonds_of_the_added_C": "O at 1.24, O at 1.30, O at 1.30 Å", "shortest_new_or_shortened_unbridged_contacts_between_the_films_cations": ["In3–In7 at 2.94 Å"], "other_minima": [{"uncorrected_energy_over_this_in_hse06_ev": 0.21, "unpaired_electrons": 0, "carriers": "some trapped elsewhere in the film"}, {"uncorrected_energy_over_this_in_hse06_ev": 0.78, "unpaired_electrons": 2}], "unpaired_electrons_tried_in_either_method": [0, 2], "starts": {"HSE06": 4, "r²SCAN": 61}, "largest_force_ev_per_angstrom": 0.032, "relaxed_positions_of_atoms_that_moved_over_0.15_angstrom": {"In1": [0.32, 9.58, 3.84], "In2": [3.97, 8.39, 10.17], "In3": [1.19, 5.73, 9.03], "In4": [9.39, 4.32, 10.65], "In5": [7.32, 6.31, 6.71], "In6": [1.2, 10.4, 9.81], "In7": [0.91, 7.45, 0.44], "In8": [1.47, 3.79, 5.63], "In9": [8.66, 1.07, 9.48], "In10": [11.69, 0.97, 7.54], "In11": [6.68, 6.24, 9.93], "In12": [6.34, 3.23, 8.77], "In13": [3.25, 3.66, 2.77], "In14": [5.25, 6.95, 2.21], "In15": [5.22, 3.34, 5.41], "In16": [9.77, 10.37, 0.88], "In17": [5.99, 0.97, 3.12], "In18": [9.3, 3.69, 7.38], "In19": [10.61, 6.68, 5.73], "In20": [6.38, 3.83, 0.8], "In21": [3.27, 0.79, 5.25], "In22": [6.98, 0.67, 6.19], "In23": [6.7, 9.66, 0.38], "In24": [8.69, 7.02, 1.53], "In25": [4.87, 8.82, 5.4], "In26": [7.73, 9.02, 4.0], "In27": [0.87, 2.52, 10.65], "In28": [4.27, 1.02, 0.28], "In29": [7.01, 8.98, 8.29], "In30": [1.41, 1.16, 2.31], "In31": [4.49, -0.09, 8.17], "In32": [9.9, 7.58, 9.23], "In33": [3.45, 5.29, 11.18], "In34": [4.08, 5.92, 7.5], "In35": [2.5, 6.54, 4.28], "In36": [8.01, 5.18, 3.98], "In37": [1.83, 8.73, 6.98], "In38": [3.11, 9.37, 2.07], "In39": [11.26, 4.4, 2.72], "In40": [10.17, 1.17, 4.63], "In42": [9.63, 9.66, 6.54], "O43": [3.97, 7.95, 3.52], "O44": [9.7, 5.79, 2.91], "O45": [3.26, 7.37, 11.91], "O46": [12.3, 2.63, 3.58], "O47": [0.23, 10.12, 7.86], "O48": [4.9, 1.4, 6.59], "O49": [3.37, 4.57, 4.73], "O50": [7.67, 5.48, 0.47], "O51": [8.61, -0.49, 8.13], "O52": [1.17, 8.11, 5.06], "O53": [3.21, 10.08, 6.11], "O54": [8.17, 10.86, 10.91], "O55": [8.21, 1.41, 2.51], "O56": [2.0, 1.29, 9.17], "O57": [6.39, 5.05, 5.25], "O58": [0.44, 0.84, 0.43], "O59": [8.47, 10.85, 5.11], "O60": [7.79, 2.15, 7.65], "O61": [0.37, 7.28, 7.69], "O62": [8.86, 7.81, 7.42], "O63": [7.63, 4.95, 8.38], "O64": [9.71, 8.39, 4.74], "O65": [4.19, 2.08, 3.88], "O66": [5.76, 7.73, 0.34], "O67": [2.84, 9.45, 8.7], "O68": [5.46, 9.82, 9.7], "O69": [9.49, 2.88, 3.57], "O70": [5.57, 2.11, 1.41], "O71": [1.03, 8.61, 2.14], "O72": [3.47, 7.33, 6.18], "O73": [4.74, 4.95, 1.8], "O74": [2.7, 2.33, 1.14], "O75": [2.17, 4.72, 7.44], "O76": [2.04, 5.4, 2.22], "O77": [7.72, 3.6, 2.53], "O78": [4.76, 1.66, 9.41], "O79": [6.78, 7.96, 5.54], "O80": [4.83, 3.98, 7.46], "O81": [2.76, 10.37, 0.17], "O82": [7.16, 6.93, 3.0], "O83": [3.38, 6.52, 9.36], "O84": [-0.62, 11.2, 2.76], "O85": [10.39, 4.67, 8.86], "O86": [5.81, 10.04, 6.98], "O87": [5.95, 10.28, 4.18], "O88": [10.54, 1.85, 9.11], "O89": [11.81, 5.23, 4.74], "O90": [7.81, 2.82, 10.37], "O91": [2.27, 3.98, 10.05], "O92": [10.76, 3.61, 0.82], "O93": [9.07, 5.27, 5.88], "O94": [10.9, 8.85, 10.61], "O95": [-0.46, 2.77, 6.23], "O96": [5.86, 7.08, 8.13], "O97": [7.93, 8.02, 9.98], "O98": [6.82, 2.14, 4.71], "O99": [8.33, 9.1, 1.86], "O100": [5.29, -0.57, 1.72], "O101": [0.05, 11.1, 5.45], "O102": [5.33, 4.54, 10.23], "O103": [2.25, 2.07, 6.56], "O104": [10.01, 6.39, 11.07], "O105": [2.19, 10.82, 3.35], "C106": [8.46, 2.58, 2.85]}}, {"charge": "−1", "unpaired_electrons": 1, "carriers": "some spread over the cell", "bonds_of_the_added_C": "O at 1.25, O at 1.27, O at 1.28 Å", "shortest_new_or_shortened_unbridged_contacts_between_the_films_cations": ["In7–In24 at 2.80 Å", "In13–In33 at 3.03 Å", "In14–In33 at 3.15 Å"], "atoms_with_most_spin": [{"atom": "In33", "spin": 0.03, "from_the_added_atom_angstrom": 6.7, "bonds": "O at 2.20, O at 2.35, O at 2.36, O at 2.51, In at 3.03, In at 3.15 Å"}], "other_minima": [{"uncorrected_energy_over_this_in_hse06_ev": 0.43, "unpaired_electrons": 1}], "unpaired_electrons_tried_in_either_method": [1, 3], "starts": {"HSE06": 2, "r²SCAN": 54}, "largest_force_ev_per_angstrom": 0.034, "relaxed_positions_of_atoms_that_moved_over_0.15_angstrom": {"In1": [0.39, 9.56, 3.93], "In2": [3.89, 8.13, 9.94], "In3": [1.02, 5.5, 8.67], "In4": [9.39, 4.46, 10.36], "In5": [7.32, 6.28, 6.78], "In6": [1.08, 10.45, 9.9], "In7": [0.49, 7.54, 0.86], "In8": [1.63, 3.72, 5.32], "In9": [8.52, 1.01, 9.37], "In10": [11.71, 0.9, 7.44], "In11": [6.71, 6.25, 10.01], "In13": [3.86, 3.65, 2.57], "In14": [5.24, 6.75, 2.14], "In15": [5.41, 3.12, 5.55], "In16": [9.59, 10.51, 0.93], "In17": [6.04, 0.93, 3.11], "In18": [9.24, 3.55, 7.14], "In19": [10.48, 6.5, 5.42], "In20": [6.59, 3.83, 0.79], "In21": [3.34, 0.7, 5.23], "In22": [7.0, 0.47, 6.22], "In23": [6.6, 9.59, 0.35], "In24": [8.98, 7.1, 1.71], "In25": [4.76, 8.71, 5.37], "In26": [7.64, 8.98, 3.95], "In27": [0.55, 2.55, 10.43], "In28": [4.23, 1.14, 0.29], "In29": [6.9, 8.92, 8.3], "In30": [1.52, 1.14, 2.17], "In31": [4.37, -0.19, 8.19], "In32": [10.02, 7.83, 9.1], "In33": [3.11, 5.25, 11.33], "In34": [4.03, 5.83, 7.43], "In35": [2.18, 6.63, 3.74], "In36": [7.57, 5.15, 3.83], "In37": [1.74, 8.55, 7.01], "In38": [3.15, 9.4, 1.94], "In39": [11.03, 4.23, 2.66], "In40": [10.31, 1.06, 4.55], "In42": [9.53, 9.57, 6.47], "O43": [3.98, 7.89, 3.36], "O44": [9.49, 5.61, 3.21], "O45": [2.65, 7.71, 11.52], "O46": [12.11, 2.42, 3.57], "O47": [-0.02, 9.75, 7.97], "O48": [4.95, 1.28, 6.6], "O49": [3.19, 4.76, 4.22], "O50": [7.93, 5.6, 0.45], "O51": [8.34, -0.46, 7.89], "O52": [1.09, 7.97, 5.1], "O53": [3.06, 10.04, 6.17], "O54": [8.02, 10.79, 10.76], "O55": [8.21, 1.23, 2.39], "O56": [1.97, 1.18, 9.04], "O57": [6.27, 4.98, 5.43], "O59": [8.49, 10.77, 4.99], "O60": [7.68, 2.18, 7.59], "O61": [0.22, 7.05, 7.48], "O62": [8.69, 7.85, 7.44], "O63": [7.79, 4.97, 8.51], "O64": [9.65, 8.33, 4.68], "O65": [4.3, 2.13, 4.0], "O66": [5.5, 7.69, 0.29], "O67": [2.66, 9.42, 8.79], "O68": [5.32, 9.69, 9.67], "O69": [9.56, 2.64, 3.44], "O70": [5.49, 2.23, 1.5], "O71": [1.33, 8.41, 2.56], "O72": [3.45, 7.36, 6.28], "O73": [5.72, 4.79, 2.55], "O74": [2.77, 2.5, 1.19], "O75": [2.22, 4.58, 7.2], "O76": [1.37, 5.75, 1.84], "O77": [7.87, 3.43, 2.42], "O78": [4.71, 1.61, 9.41], "O79": [6.7, 7.86, 5.5], "O81": [2.46, 10.8, 0.44], "O82": [7.17, 7.08, 2.91], "O83": [3.05, 6.33, 9.24], "O84": [-0.51, 11.05, 2.73], "O85": [10.54, 3.89, 8.72], "O86": [5.64, 9.87, 6.97], "O87": [5.83, 10.25, 4.21], "O88": [10.5, 1.25, 9.07], "O89": [11.73, 5.09, 4.57], "O90": [7.85, 2.79, 10.33], "O91": [2.04, 3.94, 9.91], "O92": [10.53, 3.63, 0.68], "O93": [8.94, 5.19, 5.89], "O94": [10.83, 8.92, 10.79], "O95": [-0.47, 2.61, 6.16], "O96": [5.77, 6.97, 8.22], "O97": [7.91, 8.03, 9.99], "O98": [6.95, 2.0, 4.73], "O100": [5.24, -0.49, 1.64], "O101": [0.04, 10.95, 5.54], "O102": [5.48, 4.51, 10.32], "O103": [2.27, 2.03, 6.44], "O104": [10.85, 6.17, 10.15], "O105": [2.26, 10.85, 3.34], "C106": [8.53, 2.39, 2.73]}}, {"charge": "−2", "unpaired_electrons": 0, "carriers": "some spread over the cell", "bonds_of_the_added_C": "O at 1.25, O at 1.27, O at 1.28 Å", "shortest_new_or_shortened_unbridged_contacts_between_the_films_cations": ["In7–In24 at 2.79 Å", "In13–In33 at 3.01 Å", "In14–In33 at 3.13 Å"], "unpaired_electrons_tried_in_either_method": [0, 2], "starts": {"HSE06": 1, "r²SCAN": 50}, "largest_force_ev_per_angstrom": 0.037, "relaxed_positions_of_atoms_that_moved_over_0.15_angstrom": {"In1": [0.4, 9.56, 3.94], "In2": [3.89, 8.13, 9.94], "In3": [1.03, 5.5, 8.68], "In4": [9.39, 4.47, 10.36], "In5": [7.32, 6.27, 6.78], "In6": [1.08, 10.44, 9.9], "In7": [0.47, 7.54, 0.87], "In8": [1.62, 3.72, 5.33], "In9": [8.51, 1.0, 9.36], "In10": [11.72, 0.89, 7.44], "In11": [6.72, 6.25, 10.02], "In13": [3.86, 3.65, 2.56], "In14": [5.23, 6.73, 2.15], "In15": [5.41, 3.12, 5.55], "In16": [9.59, 10.51, 0.93], "In17": [6.03, 0.92, 3.11], "In18": [9.25, 3.54, 7.15], "In19": [10.48, 6.5, 5.43], "In20": [6.6, 3.83, 0.79], "In21": [3.35, 0.7, 5.23], "In22": [7.0, 0.46, 6.22], "In23": [6.6, 9.58, 0.35], "In24": [8.98, 7.09, 1.73], "In25": [4.76, 8.71, 5.37], "In26": [7.64, 8.97, 3.95], "In27": [0.54, 2.56, 10.42], "In28": [4.24, 1.13, 0.29], "In29": [6.9, 8.92, 8.3], "In30": [1.52, 1.14, 2.17], "In31": [4.37, -0.19, 8.2], "In32": [10.02, 7.83, 9.1], "In33": [3.1, 5.25, 11.36], "In34": [4.03, 5.83, 7.43], "In35": [2.18, 6.63, 3.75], "In36": [7.56, 5.14, 3.84], "In37": [1.74, 8.54, 7.02], "In38": [3.15, 9.39, 1.95], "In39": [11.03, 4.22, 2.66], "In40": [10.32, 1.06, 4.55], "In42": [9.53, 9.57, 6.47], "O43": [3.98, 7.89, 3.36], "O44": [9.48, 5.58, 3.22], "O45": [2.64, 7.71, 11.51], "O46": [12.11, 2.42, 3.57], "O47": [-0.02, 9.74, 7.98], "O48": [4.96, 1.27, 6.6], "O49": [3.19, 4.76, 4.22], "O50": [7.93, 5.6, 0.46], "O51": [8.33, -0.47, 7.89], "O52": [1.09, 7.97, 5.1], "O53": [3.06, 10.03, 6.17], "O54": [8.02, 10.79, 10.76], "O55": [8.22, 1.22, 2.39], "O56": [1.97, 1.19, 9.06], "O57": [6.27, 4.98, 5.44], "O59": [8.49, 10.77, 4.99], "O60": [7.69, 2.17, 7.59], "O61": [0.22, 7.04, 7.49], "O62": [8.7, 7.84, 7.44], "O63": [7.8, 4.97, 8.52], "O64": [9.65, 8.33, 4.67], "O65": [4.3, 2.13, 4.0], "O66": [5.51, 7.69, 0.3], "O67": [2.65, 9.41, 8.8], "O68": [5.32, 9.68, 9.67], "O69": [9.56, 2.63, 3.45], "O70": [5.5, 2.23, 1.5], "O71": [1.34, 8.4, 2.56], "O72": [3.44, 7.35, 6.27], "O73": [5.73, 4.77, 2.55], "O74": [2.78, 2.49, 1.19], "O75": [2.22, 4.58, 7.2], "O76": [1.36, 5.76, 1.84], "O77": [7.88, 3.42, 2.41], "O78": [4.72, 1.62, 9.42], "O79": [6.7, 7.85, 5.5], "O81": [2.45, 10.79, 0.46], "O82": [7.17, 7.07, 2.91], "O83": [3.05, 6.33, 9.24], "O84": [-0.5, 11.05, 2.73], "O85": [10.56, 3.87, 8.73], "O86": [5.64, 9.86, 6.97], "O87": [5.84, 10.25, 4.21], "O88": [10.5, 1.23, 9.07], "O89": [11.73, 5.08, 4.57], "O90": [7.86, 2.79, 10.33], "O91": [2.04, 3.94, 9.93], "O92": [10.53, 3.63, 0.69], "O93": [8.94, 5.18, 5.9], "O94": [10.83, 8.92, 10.79], "O95": [-0.46, 2.62, 6.16], "O96": [5.77, 6.97, 8.22], "O97": [7.92, 8.03, 10.0], "O98": [6.96, 2.01, 4.72], "O100": [5.24, -0.5, 1.64], "O101": [0.05, 10.94, 5.54], "O102": [5.49, 4.52, 10.33], "O103": [2.28, 2.02, 6.44], "O104": [10.85, 6.16, 10.15], "O105": [2.26, 10.84, 3.35], "C106": [8.53, 2.38, 2.74]}}, {"charge": "−3", "unpaired_electrons": 1, "carriers": "some spread over the cell", "bonds_of_the_added_C": "O at 1.25, O at 1.27, O at 1.28 Å", "shortest_new_or_shortened_unbridged_contacts_between_the_films_cations": ["In7–In24 at 2.78 Å", "In13–In33 at 2.99 Å", "In14–In33 at 3.14 Å"], "atoms_with_most_spin": [{"atom": "In28", "spin": 0.04, "from_the_added_atom_angstrom": 5.1, "bonds": "O at 2.07, O at 2.11, O at 2.14, O at 2.20, O at 2.35 Å"}], "unpaired_electrons_tried_in_either_method": [1], "starts": {"HSE06": 1, "r²SCAN": 43}, "largest_force_ev_per_angstrom": 0.034, "relaxed_positions_of_atoms_that_moved_over_0.15_angstrom": {"In1": [0.41, 9.54, 3.94], "In2": [3.9, 8.11, 9.94], "In3": [1.04, 5.49, 8.68], "In4": [9.4, 4.44, 10.35], "In5": [7.32, 6.27, 6.77], "In6": [1.09, 10.42, 9.92], "In7": [0.48, 7.52, 0.87], "In8": [1.62, 3.7, 5.34], "In9": [8.53, 1.0, 9.37], "In10": [11.73, 0.87, 7.46], "In11": [6.73, 6.25, 10.02], "In13": [3.85, 3.65, 2.54], "In14": [5.26, 6.72, 2.16], "In15": [5.38, 3.13, 5.53], "In16": [9.59, 10.49, 0.93], "In17": [6.03, 0.92, 3.11], "In18": [9.26, 3.53, 7.13], "In19": [10.49, 6.49, 5.45], "In20": [6.59, 3.82, 0.79], "In21": [3.35, 0.69, 5.23], "In22": [7.01, 0.47, 6.21], "In23": [6.6, 9.58, 0.35], "In24": [8.99, 7.07, 1.74], "In25": [4.77, 8.71, 5.37], "In26": [7.64, 8.97, 3.95], "In27": [0.58, 2.54, 10.45], "In28": [4.23, 1.11, 0.28], "In29": [6.92, 8.92, 8.3], "In30": [1.53, 1.11, 2.18], "In31": [4.39, -0.19, 8.21], "In32": [10.02, 7.82, 9.11], "In33": [3.11, 5.25, 11.36], "In34": [4.04, 5.82, 7.42], "In35": [2.2, 6.61, 3.78], "In36": [7.58, 5.1, 3.85], "In37": [1.75, 8.53, 7.03], "In38": [3.16, 9.36, 1.96], "In39": [11.04, 4.2, 2.67], "In40": [10.33, 1.04, 4.56], "In42": [9.54, 9.56, 6.47], "O43": [4.0, 7.87, 3.37], "O44": [9.49, 5.56, 3.21], "O45": [2.65, 7.67, 11.51], "O46": [12.11, 2.4, 3.58], "O47": [0.0, 9.76, 7.98], "O48": [4.97, 1.27, 6.58], "O49": [3.19, 4.73, 4.23], "O50": [7.95, 5.59, 0.45], "O51": [8.36, -0.48, 7.89], "O52": [1.1, 7.96, 5.12], "O53": [3.07, 10.02, 6.18], "O54": [8.04, 10.78, 10.76], "O55": [8.22, 1.2, 2.38], "O56": [1.97, 1.19, 9.08], "O57": [6.24, 5.01, 5.43], "O58": [0.27, 0.98, 0.47], "O59": [8.5, 10.77, 4.99], "O60": [7.7, 2.15, 7.6], "O61": [0.22, 7.04, 7.5], "O62": [8.7, 7.83, 7.44], "O63": [7.8, 4.97, 8.52], "O64": [9.66, 8.32, 4.67], "O65": [4.28, 2.12, 3.98], "O66": [5.52, 7.67, 0.3], "O67": [2.67, 9.4, 8.8], "O68": [5.34, 9.68, 9.67], "O69": [9.57, 2.6, 3.44], "O70": [5.48, 2.23, 1.49], "O71": [1.35, 8.37, 2.57], "O72": [3.45, 7.33, 6.25], "O73": [5.75, 4.76, 2.56], "O74": [2.75, 2.47, 1.17], "O75": [2.23, 4.57, 7.2], "O76": [1.38, 5.74, 1.85], "O77": [7.9, 3.4, 2.38], "O78": [4.74, 1.64, 9.4], "O79": [6.71, 7.87, 5.51], "O81": [2.44, 10.77, 0.48], "O82": [7.19, 7.06, 2.93], "O83": [3.06, 6.32, 9.22], "O84": [-0.5, 11.03, 2.73], "O85": [10.56, 3.89, 8.71], "O86": [5.65, 9.88, 6.97], "O87": [5.85, 10.25, 4.21], "O88": [10.51, 1.25, 9.08], "O89": [11.74, 5.07, 4.58], "O90": [7.86, 2.78, 10.33], "O91": [2.05, 3.95, 9.93], "O92": [10.55, 3.62, 0.69], "O93": [8.92, 5.17, 5.88], "O94": [10.83, 8.91, 10.8], "O95": [-0.44, 2.6, 6.16], "O96": [5.78, 6.97, 8.22], "O97": [7.93, 8.03, 10.0], "O98": [6.95, 2.02, 4.71], "O100": [5.24, -0.51, 1.64], "O101": [0.06, 10.93, 5.54], "O102": [5.5, 4.52, 10.32], "O103": [2.28, 2.0, 6.46], "O104": [10.86, 6.15, 10.17], "O105": [2.26, 10.81, 3.36], "C106": [8.54, 2.36, 2.71]}}, {"charge": "−4", "unpaired_electrons": 0, "carriers": "some spread over the cell", "bonds_of_the_added_C": "O at 1.25, O at 1.26, O at 1.28 Å", "shortest_new_or_shortened_unbridged_contacts_between_the_films_cations": ["In7–In24 at 2.79 Å", "In13–In33 at 2.95 Å", "In14–In33 at 3.16 Å"], "unpaired_electrons_tried_in_either_method": [0], "starts": {"HSE06": 2, "r²SCAN": 39}, "largest_force_ev_per_angstrom": 0.014, "relaxed_positions_of_atoms_that_moved_over_0.15_angstrom": {"In1": [0.41, 9.52, 3.94], "In2": [3.94, 8.11, 9.93], "In3": [1.04, 5.49, 8.67], "In4": [9.44, 4.4, 10.34], "In5": [7.3, 6.28, 6.75], "In6": [1.12, 10.39, 9.92], "In7": [0.5, 7.5, 0.87], "In8": [1.6, 3.69, 5.34], "In9": [8.59, 1.02, 9.37], "In10": [11.72, 0.85, 7.5], "In11": [6.76, 6.24, 9.99], "In12": [6.35, 3.26, 8.79], "In13": [3.81, 3.67, 2.47], "In14": [5.3, 6.73, 2.17], "In15": [5.33, 3.18, 5.47], "In16": [9.6, 10.45, 0.93], "In17": [6.0, 0.94, 3.09], "In18": [9.23, 3.54, 7.06], "In19": [10.49, 6.5, 5.49], "In20": [6.58, 3.83, 0.77], "In21": [3.34, 0.7, 5.23], "In22": [7.01, 0.52, 6.18], "In23": [6.61, 9.59, 0.34], "In24": [9.01, 7.04, 1.73], "In25": [4.78, 8.74, 5.37], "In26": [7.65, 8.99, 3.94], "In27": [0.74, 2.5, 10.56], "In28": [4.21, 1.1, 0.23], "In29": [6.94, 8.94, 8.29], "In30": [1.54, 1.06, 2.19], "In31": [4.4, -0.17, 8.21], "In32": [10.02, 7.79, 9.12], "In33": [3.15, 5.28, 11.32], "In34": [4.06, 5.83, 7.39], "In35": [2.2, 6.59, 3.78], "In36": [7.59, 5.06, 3.85], "In37": [1.78, 8.54, 7.03], "In38": [3.19, 9.34, 1.96], "In39": [11.05, 4.19, 2.66], "In40": [10.34, 1.04, 4.56], "In41": [3.14, 2.86, 8.33], "In42": [9.55, 9.56, 6.47], "O43": [4.01, 7.85, 3.38], "O44": [9.49, 5.5, 3.15], "O45": [2.67, 7.64, 11.5], "O46": [12.11, 2.38, 3.57], "O47": [0.02, 9.82, 7.98], "O48": [4.96, 1.3, 6.55], "O49": [3.19, 4.71, 4.22], "O50": [7.97, 5.57, 0.42], "O51": [8.41, -0.47, 7.91], "O52": [1.11, 7.95, 5.13], "O53": [3.09, 10.03, 6.19], "O54": [8.06, 10.78, 10.74], "O55": [8.2, 1.16, 2.36], "O56": [2.01, 1.18, 9.1], "O57": [6.18, 5.06, 5.41], "O58": [0.26, 0.92, 0.48], "O59": [8.49, 10.78, 4.99], "O60": [7.71, 2.13, 7.59], "O61": [0.23, 7.08, 7.51], "O62": [8.72, 7.83, 7.43], "O63": [7.74, 4.97, 8.46], "O64": [9.67, 8.32, 4.66], "O65": [4.23, 2.12, 3.93], "O66": [5.55, 7.66, 0.3], "O67": [2.7, 9.4, 8.8], "O68": [5.37, 9.68, 9.66], "O69": [9.57, 2.56, 3.39], "O70": [5.41, 2.25, 1.46], "O71": [1.37, 8.35, 2.58], "O72": [3.46, 7.35, 6.23], "O73": [5.77, 4.76, 2.54], "O74": [2.64, 2.46, 1.08], "O75": [2.23, 4.58, 7.17], "O76": [1.39, 5.72, 1.87], "O77": [7.91, 3.37, 2.32], "O78": [4.75, 1.67, 9.36], "O79": [6.72, 7.91, 5.51], "O81": [2.44, 10.74, 0.51], "O82": [7.22, 7.05, 2.94], "O83": [3.08, 6.33, 9.2], "O84": [-0.51, 11.0, 2.74], "O85": [10.5, 4.0, 8.61], "O86": [5.69, 9.93, 6.97], "O87": [5.85, 10.26, 4.2], "O88": [10.56, 1.38, 9.12], "O89": [11.72, 5.07, 4.58], "O90": [7.86, 2.78, 10.32], "O91": [2.07, 3.96, 9.89], "O92": [10.59, 3.59, 0.67], "O93": [8.89, 5.19, 5.81], "O94": [10.84, 8.87, 10.8], "O95": [-0.43, 2.59, 6.15], "O96": [5.77, 7.01, 8.22], "O97": [7.95, 8.03, 9.99], "O98": [6.92, 2.07, 4.68], "O100": [5.25, -0.51, 1.63], "O101": [0.07, 10.92, 5.54], "O102": [5.5, 4.53, 10.29], "O103": [2.26, 1.99, 6.47], "O104": [10.88, 6.12, 10.18], "O105": [2.26, 10.78, 3.38], "C106": [8.54, 2.33, 2.67]}}], "notes_on_the_results": {"caution": ["This cell began to crystallise in the search, at one charge or more, by the strength of its Bragg reflections. So its levels and bonds needn't be an amorphous film's, and its searched states are given no formation energy."]}}